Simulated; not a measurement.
{"formula": "CeHO", "space_group": "R-3m", "property": "band gap", "method": {"name": "HSE06, without phonons or spin–orbit coupling", "program": "dft", "known_error": "We have no test on such magnets, and in our tests on 44 magnetic insulators of 3d metals HSE06 missed the measured gap by 0.7 eV on average."}, "notes": ["Whether the gap is direct is judged in the zone of the magnetic cell, which is twice as large as the crystal's primitive cell and folds its bands.", "The remaining notes are on the crystal's structure and ground state.", "r²SCAN leaves the 4f electron of trivalent Ce at the Fermi level, which can make an insulator a metal. A partly filled 4f shell has several states in r²SCAN, and a calculation can end in one that is up to 0.1 eV per atom above the lowest.", "r²SCAN can choose the wrong magnetic order, or give one to a crystal that really has none."], "caution": "The crystal's structure or ground state is in some doubt; see the notes after the results.", "values": {"band_gap_eV": 2.49, "gap_type": "indirect", "least_direct_gap_eV": 2.52}, "structure": {"cell": {"a": 3.966, "c": 19.704}, "sites": [["Ce", "6c", 0, 0, 0.2433], ["O", "6c", 0, 0, 0.1207], ["H", "6c", 0, 0, 0.37]], "relaxed_in": "r²SCAN", "starting_structure": "a calculated one, made by putting other elements into a structure from the Materials Project or the Crystallography Open Database and relaxing it with the learned potential PET-OMat"}, "ground_state": {"method": "r²SCAN", "program": "dft", "energy_above_hull_meV_per_atom": 18, "band_gap_eV": 0.38, "magnetic_order": "antiferromagnetic", "kind_of_order_is_decided_in_this_method": false}, "notes_on_the_results": {"notes": ["The remaining notes are on the crystal's structure and ground state.", "The crystal lies 18 meV per atom above another structure of this formula, one built by analogy with a form of NdOH, in space group P4/nmm.", "The magnetic order is undecided, since the states that were compared may fill their orbitals differently.", "In its magnetic order, a distortion strains the crystal by up to 0.9% and shifts atoms by up to 0.02 Å, which is averaged out in the structure that is given."]}, "run_times": {"this_property": ["HSE06 single point with band energies (12 atoms, 48 k-points, bands at 6 k-points, spin-polarised): 11 min on 16 vCPUs (AMD EPYC)."]}}